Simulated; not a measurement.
{"step": "Ti(CH2)* → Ti* + CH2*", "face": "C49-TiSi₂(021)", "about": "Part of a network of reactions for the thermal atomic layer deposition of TiSi2 on itself. The slab was cut from the crystal at rev-vdW-DF2's lattice (a = 3.537, b = 13.585, c = 3.572 Å), and is 8.6 Å thick, with its lowest 56% of atoms held and Si outermost. In rev-vdW-DF2 it had the lowest surface energy, by only 0.1%, of 34 endings of 9 low-index faces that aren't polar, each in its smallest cell, at chemical potentials midway between those of the film's equilibria with its two neighbouring solids. In rev-vdW-DF2's tests of this slab with Cl, CO and an adatom, a finer k-mesh than the energies' moved an energy of adsorption by up to 0.010 eV (0.7%), a wider cell (where the site was the same) by 0.01 eV (0.8%), and more held layers by 0.04 eV (3.3%), where the percentages are of those energies' mean size. By rev-vdW-DF2's static energies this ending would take up more Si even at the film's Si-poor limit, so a lone fragment here binds to a face that would probably be partly covered. The solid TiSi2 of a cycle's reactions is the usual form, against which this one's static energy is -0.015 eV an atom in rev-vdW-DF2. The film is taken to be this form of the crystal, though it may grow in another, or be amorphous.", "method": "Plane-wave PAW DFT in our DFT code. rev-vdW-DF2 made the structures and vibrations, from starts that learned potentials proposed, and r²SCAN+rVV10, optB88-vdW and RPBE are single points on those structures. optB88-vdW is close kin to rev-vdW-DF2, so their agreement shows little, and RPBE has no dispersion, so it binds large fragments too weakly. A star marks what is adsorbed. Each fragment is alone in its cell on a clean face, where a film that grows is crowded and rough. Energies are electronic, with no zero-point energy unless they say so. The slab is Ti30Si60, with its lowest 50 atoms held, in a cell of 1.36 nm² by 25 Å, with a dipole correction. Its k-mesh is 2×2 shifted for structures and 3×3 for energies, which are extrapolated from a Gaussian smearing of 0.2 eV. Each energy had a search for lower electronic states. rev-vdW-DF2's also tested for a magnet, and the other methods have spin only where it found one. Wavenumbers are with the slab held still, so by the reduced mass the stretch of a bond to one of its atoms is too low, by up to about half where that atom is much the lighter. Reactants and products are each at their lowest found, and apart, from runs that aren't among those timed here. Atoms count as bonded within 1.22 times the sum of their covalent radii plus 0.1 Å, and hollows of different stacking aren't told apart.", "search": "The learned potential PET-MAD began 18 scans and 40 guesses with the bonds half made, and refined the lowest, which it also tried at 24 other places. Another learned potential climbed from 32 copies of the lowest tops. DFT tried 3 of the lowest paths, and a lower one may exist. Moves between sites and conformers are taken to be faster than the step. One calculator jumped between all these structures, which is the likely cause of any warning on its trajectory's energy.", "known_errors": ["Against 15 barriers of small molecules on Ru, Rh, Ir and NiAl, derived from measurements (three are those of functionals that match molecular beams, one of them RPBE), the mean absolute error was 0.41 eV (46% of the mean size) in rev-vdW-DF2, 0.50 (55%) in r²SCAN+rVV10, 0.35 (39%) in optB88-vdW and 0.16 (18%) in RPBE. On average rev-vdW-DF2 put the 7 from the gas 0.56 eV (77%) too low, the 5 splittings on the surface 0.29 eV (31%) too low and the 3 recombinations 0.28 eV (22%) too high. In rev-vdW-DF2, 29 differences between them of over 0.2 eV (0.87 on average) were 58% off, and 86% had the right sign. So rev-vdW-DF2 missed our pass mark (0.2 eV and 25%, with differences under 50% off and 85% right in sign). RPBE met it. Trends between faces are barely tested. No measured case had a halogen, a precursor or a large ligand, or was on Mo or a silicide.", "In all 26 whole reactions that were checked against tabulated enthalpies (of metal halides, carbonyls and RuO₄), all four methods put the way from the gaseous precursor to the film too far uphill, by a mean 1.6 to 1.9 eV a molecule (47% to 57% of the mean size). Their spread doesn't show this error, and how it's shared among the steps is unknown.", "A random 162 steps were searched again on PET-MAD alone, about three times as hard and from another seed. In rev-vdW-DF2 its top was over 0.1 eV lower (about 14% of a typical barrier) in 24, and that much higher in 11. Only 10 of the lower ones were converged saddles that lead to the products, and those were at most 0.5 eV lower.", "As a test of the program alone, VASP made r²SCAN+rVV10 single points on the same structures for 1099 steps of smaller fragments without spin. Its barriers differed from our DFT code's by a mean 0.004 eV (0.6% of their mean size), and by at most 0.03."], "outcome": "The top is a saddle that was converged on DFT's forces, with a negative curvature along its mode. DFT relaxations from its two sides gave the structures before and after it. Those could stop at 0.05 eV/Å, so either may be a shelf and no true minimum. The Ti–C distance is already 2.70 Å in the minimum before this saddle, which is past what counts as a bond. ", "top_above_the_reactants_eV": {"r²SCAN+rVV10": 0.39, "optB88-vdW": 0.27, "RPBE": 0.23}, "reaction_energy_eV": {"rev-vdW-DF2": -0.02, "r²SCAN+rVV10": -0.02, "optB88-vdW": -0.06, "RPBE": -0.14, "range": "0.12 eV, of values near zero (0.04 eV without RPBE)", "signs": "too near zero to tell"}, "rates": {"about": "By transition-state theory, at kT/h over the highest in free energy of the top and the two sides, with no tunnelling, diffusion or count of equivalent paths. Where two fragments meet, a constant is per site, and is to be multiplied by both coverages. The adsorbate's atoms vibrate harmonically on a rigid slab, with imaginary modes and those under 50 cm⁻¹ raised to that, which understates the entropy of what is loosely bound.", "°C": [200, 300, 400], "forward": {"rev-vdW-DF2_zero_point_change_to_the_top_eV": 0.01, "rev-vdW-DF2_prefactor_over_the_top_at_300_°C_per_s": "6.0e+12", "log10_rate_constant_per_s": {"rev-vdW-DF2": [9.4, 10.0, 10.5], "r²SCAN+rVV10": [8.5, 9.2, 9.8], "optB88-vdW": [9.7, 10.3, 10.7], "RPBE": [10.1, 10.6, 10.9], "range": [1.6, 1.4, 1.1], "range_without_RPBE": [1.2, 1.1, 0.9]}}, "backward": {"rev-vdW-DF2_zero_point_change_to_the_top_eV": -0.02, "rev-vdW-DF2_prefactor_over_the_top_at_300_°C_per_s": "4.8e+12", "log10_rate_constant_per_s": {"rev-vdW-DF2": [9.6, 10.1, 10.5], "r²SCAN+rVV10": [8.5, 9.3, 9.8], "optB88-vdW": [9.4, 10.0, 10.4], "RPBE": [8.9, 9.6, 10.1], "range": [1.1, 0.8, 0.7], "range_without_RPBE": [1.1, 0.8, 0.7]}}}, "in_rev-vdW-DF2": {"apart": {"Ti(CH2)*": "Ti to 3 Si and 3 Ti; C to 1 Si and 2 Ti", "Ti*": "Ti to 4 Si and 2 Ti", "CH2*": "C to 1 Si and 1 Ti"}, "along_the_path": {"before": {"eV_against_the_top_on_the_structures_mesh": -0.01, "parting_Ti1–C2_Å": 2.7, "bonded": "Ti to 4 Si and 2 Ti; C to 1 Si and 1 Ti"}, "top": {"eV_against_the_top_on_the_structures_mesh": 0.0, "parting_Ti1–C2_Å": 2.96, "bonded": "Ti to 4 Si and 2 Ti; C to 1 Si and 1 Ti"}, "after": {"eV_against_the_top_on_the_structures_mesh": -0.17, "parting_Ti1–C2_Å": 3.92, "bonded": "Ti to 4 Si and 2 Ti; C to 1 Si and 2 Ti; H to 1 Ti"}}, "at_the_top": {"bonds_to_the_slab_Å": {"Ti1–Si(s)": [2.46, 2.56, 2.57, 2.83], "Ti1–Ti(s)": [2.6, 2.86], "C2–Si(s)": [1.91], "C2–Ti(s)": [2.25]}, "own_bonds_Å": {"C2–H3": 1.11, "C2–H4": 1.1}, "bader_charge_e": -0.08, "bader_charges_e": {"Ti1": 0.99, "C2": -1.09, "H3": 0.01, "H4": 0.01}, "work_function_eV": {"clean": 4.95, "with_it": 4.49}, "d_band_centre_of_the_bonded_atoms_when_clean_eV": 1.01, "largest_move_of_a_slab_atom_Å": 0.24, "wavenumbers_cm-1": "114 176 205 239 309 498 547 708 835 1325 2882 2932", "structure_Å": "Ti1 0.00 0.00 0.55; C2 -1.10 2.73 0.86; H3 -0.54 2.65 1.81; H4 -2.18 2.67 1.10; Si(s) -0.27 -0.62 -1.93; Ti(s) 2.29 -0.41 -1.10; Ti(s) -0.43 1.93 -1.13; Si(s) 0.59 -2.37 -0.23; Si(s) -2.31 -0.07 -0.27; Si(s) 1.98 1.96 0.06; Si(s) -0.46 4.35 0.07"}}, "doubts": ["Some of these results are doubtful; see the notes after them."], "notes_on_the_results": {"doubts": ["On a rigid slab the saddle has no imaginary mode, so its lowest one is left out of the rates."]}, "run_times": ["a search for a fragment's poses with the learned potential PET-MAD (94 atoms): 207 s on 16 vCPUs (Intel Xeon).", "a search for a step's saddles with the learned potential PET-MAD (94 atoms): 328 s on 16 vCPUs (AMD EPYC).", "rev-vdW-DF2 search for a saddle and its ends in our DFT code, with the learned potential PET-MAD choosing the steps, 3 runs (94 atoms): 565 to 1,602 s each on 16 vCPUs (Intel Xeon).", "rev-vdW-DF2 relaxation of a slab in our DFT code (90 atoms): 52 s on 16 vCPUs (Intel Xeon).", "rev-vdW-DF2 single point on a slab in our DFT code, with a search for lower electronic states, 3 runs (90 to 94 atoms): 31 to 283 s each on 16 vCPUs (AMD EPYC, Intel Xeon).", "r²SCAN+rVV10 single point on a slab in our DFT code, with a search for lower electronic states, 2 runs (90 to 94 atoms): 119 to 131 s each on 16 vCPUs (AMD EPYC).", "optB88-vdW single point on a slab in our DFT code, with a search for lower electronic states, 2 runs (90 to 94 atoms): 33 to 76 s each on 16 vCPUs (AMD EPYC, Intel Xeon).", "RPBE single point on a slab in our DFT code, with a search for lower electronic states, 2 runs (90 to 94 atoms): 44 to 54 s each on 16 vCPUs (AMD EPYC, Intel Xeon).", "searches for saddles and their ends with a learned potential, and not DFT (94 atoms): 29 s on one shared H100.", "rev-vdW-DF2 force constants of an adsorbate by finite differences in our DFT code (94 atoms): 603 s on 16 vCPUs (Intel Xeon)."]}